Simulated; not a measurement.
{"material": "amorphous In₁₈Ag₁₄Te₆₈", "family": "infrared chalcogenide glasses", "design": {"base": "Te", "second": "In", "second_percent": 18, "third": "Ag", "third_percent": 14, "fourth": null, "fourth_percent": 0}, "nominal_atomic_percent": {"Ag": 14.0, "In": 18.0, "Te": 68.0}, "method": "The learned potential PET-MAD-S 1.6 cooled 6 melts of about 100 atoms (starting temperature 1000 K) at 7.6 to 8.2 K/ps, under 1 GPa and with its pressure corrected to DFT's, to 45% of their starting temperature, and then to 300 K in a few ps. r²SCAN+rVV10 then relaxed each glass's atoms and volume at 0 K. The melts were cooled under a load, which was chosen to bring six trial glasses near their measured densities. So fast a quench leaves more disorder than a real glass has, and the composition may really crystallise or unmix. VASP then calculated the cells in r²SCAN+rVV10 at one k-point, without spin. A cell counts as relaxed if no force is over 0.15 eV/Å. A learned potential proposes how the ions follow a strain or a field, and directions in which it slides are pinned. That can leave one cell's modulus a fifth too high. The moduli are Voigt's averages, an upper bound. Neighbours are counted within 0.4 Å of the sum of their covalent radii but not across four-membered rings, and their means are over the atoms. The mean bond length averages each kind of bond's median. The formation energy is from the elements' crystals and molecules, whose runs had their own cutoff and k-meshes, with no correction. The electrons' responses are plain r²SCAN's. The spectrum is of independent electrons on a finer mesh, with the empty bands raised by HSE06's shift. Tauc's line is fitted where α is 100,000 to 400,000 per cm. The index is at 1550 nm, from that spectrum alone. The index leaves out the defects' absorption, below the Tauc gap or under 0.25 eV in r²SCAN. A nearly gapless cell's index can be a fifth from the others'.", "check_against_measurements": {"summary": "Against measurements on chalcogenide films and glasses, this method's mean error, and its root-mean-square error in a change, were: density 3% low and 4% (32 cases, and 1 with no value); Young's modulus 14% low and 20% (32 cases); index 7% high and 11% (18 cases); dielectric constant κ 4% high and 24% (8 cases, and 2 with no value); Tauc gap 22% low and 29% (27 cases). Over amorphous materials of all sorts, they were 1% high and 2% for 50 bond lengths, and 1% high and 13% for 53 coordination numbers. Between like materials the Tauc gap did no better than predicting no change. There were too few cases to judge dielectric constant κ. No formation energy or thermal conductivity was compared.", "properties": {"density": {"bar": "met", "least_change_taken_as_resolved": "10%"}, "Young's modulus": {"bar": "missed, with an error in a change of 20%, against a bar of 13% and 44% for predicting no change", "least_change_taken_as_resolved": "22%"}, "refractive index": {"bar": "missed, with an error in a change of 11%, against a bar of 3.5% and 22% for predicting no change", "least_change_taken_as_resolved": "13%"}, "mean bond length": {"bar": "missed, with an error in a change of 2.7% among films, against a bar of 2% and 22% for predicting no change", "least_change_taken_as_resolved": "4%"}, "mean coordination number": {"bar": "missed, with an error in a change of 13% (15% among films), against a bar of 10% and 69% for predicting no change", "least_change_taken_as_resolved": "17%"}}, "failed": {"Tauc gap, between like materials": "an error in a change of 29%, against a bar of 9% and 24% for predicting no change"}}, "remarks": ["Tauc's line is fitted to the cells' mean r²SCAN spectrum of independent electrons, raised by that much, where α is 100,000 to 400,000 cm⁻¹."], "density_g_per_cm3": {"mean": 6.251, "standard_error": 0.027, "cells": 6}, "youngs_modulus_gpa": {"mean": 28.781, "standard_error": 0.85, "cells": 6}, "refractive_index": {"mean": 4.561, "standard_error": 0.073, "cells": 4}, "tauc_gap_ev": {"mean": 0.568, "standard_error": 0.074, "cells": 4}, "mean_coordination": {"mean": 3.523, "standard_error": 0.032, "cells": 6}, "mean_bond_length_angstrom": {"mean": 2.864, "standard_error": 0.005, "cells": 6}, "formation_energy_ev_per_atom": {"mean": -0.12, "standard_error": 0.002, "cells": 6}, "reuss_lower_bound_on_youngs_modulus_gpa": 27.463, "neighbours": {"Ag": {"Ag": {"number": 0.595, "median_distance_angstrom": 2.984}, "In": {"number": 0.071, "median_distance_angstrom": 3.031}, "Te": {"number": 4.012, "median_distance_angstrom": 2.843}}, "In": {"Ag": {"number": 0.056, "median_distance_angstrom": 3.031}, "Te": {"number": 4.148, "median_distance_angstrom": 2.868}}, "Te": {"Ag": {"number": 0.826, "median_distance_angstrom": 2.843}, "In": {"number": 1.098, "median_distance_angstrom": 2.868}, "Te": {"number": 1.176, "median_distance_angstrom": 2.87}}}, "spectrum": {"note": "Near and below the gap it includes the defect states that so fast a quench leaves.", "photon_energy_ev": [0.1, 0.6, 1.1, 1.6, 2.1, 2.6, 3.1, 3.6], "epsilon_2": [0.0, 5.172, 8.489, 13.561, 17.165, 17.11, 14.016, 10.644]}, "notes_on_the_results": {"remarks": ["Cell 1 gave no response to a field. Its gap in r²SCAN is under 0.25 eV, which is too narrow for a finite field.", "Cell 2 gave no response to a field. Its gap in r²SCAN is under 0.25 eV, which is too narrow for a finite field.", "Cell 3 gave no response to a field. The electrons didn't reach self-consistency.", "Cell 4 gave no response to a field. Its gap in r²SCAN is under 0.25 eV, which is too narrow for a finite field.", "HSE06's highest filled and lowest empty levels at Γ, which may be a defect's, lie 0.31, 0.42, 0.63, 0.22 eV apart in the cells. It puts the six levels on each side of the gap 0.30 eV further apart, on average, than r²SCAN does.", "The cells' own indices are 4.646, 4.713, 4.396, 4.496, and those cells' mean density is 6.218 g/cm³.", "These cells' mean spectrum absorbs at the index's wavelength (α is about 50,000 cm⁻¹), so that figure is the real part."]}, "run_times": ["melt and quench on the learned potential PET-MAD-S 1.6 (with VASP's single points, to correct its pressure), 6 runs (100 atoms): 2,745 to 2,847 s each on 4 vCPUs (Intel Xeon).", "r²SCAN+rVV10 relaxation in VASP, 6 runs (100 atoms): 591 to 1,296 s each on 16 vCPUs (AMD EPYC, Intel Xeon).", "a step, with no result, 4 runs: 149 to 7,457 s each on 16 vCPUs (AMD EPYC, Intel Xeon).", "r²SCAN+rVV10 elastic constants in VASP, 6 runs (100 atoms): 646 to 1,343 s each on 16 vCPUs (AMD EPYC).", "HSE06 levels in VASP, 4 runs (100 atoms): 225 to 340 s each on 16 vCPUs (AMD EPYC).", "r²SCAN optical spectrum in VASP, 4 runs (100 atoms): 577 to 772 s each on 16 vCPUs (AMD EPYC, Intel Xeon)."]}